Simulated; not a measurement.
{"formula": "Rb3HgGe2Br9", "space_group": "P-3m1", "property": "effective masses", "method": {"name": "r²SCAN+rVV10 without spin–orbit coupling or phonons, as the bare bands' conductivity masses, averaged over each edge's carriers at 300 K", "program": "The DFT code and BoltzTraP2 26.3.1", "known_error": "In our tests against HSE06 with spin–orbit coupling, r²SCAN's mean masses were 8% off for the electrons of 12 semiconductors and 13% off for the holes of nine, which were mostly too light."}, "notes": ["A carrier's mass is the harmonic mean over directions.", "The distance to the next band is the least at one k-point, among the states within 0.1 eV of the edge.", "Coordinates of k are in the reciprocal axes of the conventional cell."], "caution": "The crystal's structure or ground state is in some doubt; see the notes after the results.", "values": {"electron_mass_mₑ": 0.18, "electron_masses_by_direction_mₑ": {"in the ab plane": 0.24, "along c": 0.12}, "electron_density_of_states_mass_mₑ": 0.26, "effective_density_of_conduction_states_at_300_K_per_cm3": 3.3e+18, "conduction_bottom_at": "Γ", "distance_to_the_next_conduction_band_eV": 2.24, "hole_mass_mₑ": 0.36, "hole_masses_by_direction_mₑ": {"in the ab plane": 0.49, "along c": 0.24}, "hole_density_of_states_mass_mₑ": 1.7, "effective_density_of_valence_states_at_300_K_per_cm3": 5.4e+19, "valence_top_at": "near k = (0.15, 0.15, 0)", "distance_to_the_next_valence_band_eV": 1.37}, "structure": {"cell": {"a": 7.743, "c": 9.484}, "sites": [["Rb", "1a", 0, 0, 0], ["Rb", "2d", "1/3", "2/3", 0.3354], ["Hg", "1b", 0, 0, 0.5], ["Ge", "2d", "1/3", "2/3", 0.835], ["Br", "3e", 0.5, 0, 0], ["Br", "6i", 0.1687, 0.8313, 0.6696]], "relaxed_in": "r²SCAN+rVV10", "starting_structure": "a calculated one from the Alexandria database"}, "ground_state": {"method": "r²SCAN+rVV10", "program": "dft", "energy_above_hull_meV_per_atom": 35, "magnetic_order": "none"}, "notes_on_the_results": {"notes": ["The remaining notes are on the crystal's structure and ground state.", "At its size, the gap in r²SCAN+rVV10 is typically 20 to 40% too narrow, by our tests, and can be under half the real one."]}, "run_times": {"this_property": ["r²SCAN+rVV10 single point with band energies, 6 runs (15 atoms, 4×4×4 k-mesh): from 11 s (bands at 242 k-points) to 33 s (bands at 320 k-points) on 16 vCPUs, summing to 1.9 min.", "r²SCAN+rVV10 single point with band energies (15 atoms, 4×4×4 k-mesh, bands at 1 k-point): 21 s on 4 vCPUs (Intel Xeon).", "BoltzTraP2, band interpolation and Boltzmann transport (15 atoms, 3 bands, 610 irreducible k-points): 16 s on 4 vCPUs (Intel Xeon).", "Together these used 32 vCPU-minutes."]}}